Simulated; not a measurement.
{"formula": "La8CuZn2", "space_group": "C2/m", "property": "Bader charges", "method": {"name": "r²SCAN, with Bader's analysis of the density", "program": "our DFT code", "known_error": "In our tests on over 100 crystals, our DFT code's and VASP's mean charges of an element differed by 0.01 e in the median, and by about 0.3 e at most, in perchlorates, where our DFT code's match a calculation with all the electrons."}, "notes": ["Sites are numbered by element in the order of the structure's list, and are given only where an element's atoms differ by 0.05 e or more.", "A Bader charge is not an oxidation state: in a salt it's usually smaller, and in an alloy it also counts how the atoms share the space.", "Our own script averages the atoms' charges, and gives any maximum of the density on a bond between two like atoms of a non-metal or metalloid to those atoms.", "Electrons between the atoms, as in an electride, count as an atom's unless the density has a maximum there."], "values": {"mean_charges_e": {"La": 0.6, "Cu": -1.63, "Zn": -1.57}, "charges_of_unlike_sites_e": {"La1": 0.43, "La2": 0.68, "La3": 0.68, "La4": 0.59}, "mean_basin_volumes_Å3": {"La": 30.5, "Cu": 28.8, "Zn": 30.5}}, "structure": {"cell": {"a": 18.867, "b": 5.253, "c": 6.91, "beta": 102.65}, "sites": [["La", "4i", 0.0893, 0, 0.4472], ["La", "4i", 0.1608, 0, 0.9598], ["La", "4i", 0.2962, 0, 0.6991], ["La", "4i", 0.4763, 0, 0.212], ["Cu", "2a", 0, 0, 0], ["Zn", "4i", 0.3125, 0, 0.2674]], "relaxed_in": "r²SCAN", "starting_structure": "a calculated one from the Alexandria database"}, "ground_state": {"method": "r²SCAN", "program": "our DFT code", "energy_above_hull_meV_per_atom": 19, "magnetic_order": "none"}, "run_times": {"this_property": ["Our DFT code, r²SCAN single point with Bader charges (11 atoms, 280 k-points): 26 s on 16 vCPUs (AMD EPYC)."]}}